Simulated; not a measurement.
{"material": "amorphous Al₀.₅Zr₀.₅O₁.₂₇N₀.₃₂ on monolayer MoSe₂", "family": "amorphous insulators on monolayer channels", "design": {"channel": "MoSe2", "host": "Zr", "guest": "Al", "share": 0.5, "nitrogen": 0.2}, "what": "band alignment of amorphous Al₀.₅Zr₀.₅O₁.₂₇N₀.₃₂ and monolayer MoSe₂, as the mean of 16 stacks", "method": "A stack is periodic, with one perfect trigonal prismatic sheet of 12 formula units between the two faces of a film of the insulator. The film was melted and quenched alone by the learned potential PET-MAD, with every mass set to 25 u, and four hydrogens on each face, which extra anions balance (two H₂O in an oxide). Restraints kept it within 21 Å, the anions apart, and each hydrogen on an anion near its face. That potential, with D3's dispersion, laid the sheet on the film and set the stack's height. Then r²SCAN+rVV10 relaxed its atoms for up to about eight steps at Γ, and r²SCAN at one other k-point lined up the sheet and the film's middle by the potentials at their atoms. The insulator's edges are medians over 6 cells of the glass alone, which PET-MAD quenched and r²SCAN relaxed. They are from PBE0 with 1/ε∞ of exact exchange, in one snapshot of PET-MAD's zero-point and 300 K vibrations. The sheet is cut from the 2H crystal, as r²SCAN+rVV10 relaxes that. Its edges are the free sheet's in HSE06, each moved as spin–orbit coupling moves r²SCAN's. The code is our DFT code, but for the crystal, the spin–orbit shifts and the glass's ε∞, which are VASP's. The optical permittivity is from r²SCAN in VASP.", "check_against_measurements": {"summary": "This method failed its check, against 20 barriers for holes by photoemission on MoS₂ and WS₂ of one or more layers. A change of insulator was 1.31 eV off (root mean square), where 0.5 was allowed and predicting no change gives 1.28. The values were 1.0 eV off, and the worst, one each of TiO₂ and ZnO, 2.5 eV. Three changes of channel on silica were 0.95 eV off, against 0.57. Six conduction edges by internal photoemission were from 0.4 eV too low to 1.4 eV too high. These figures are from before hydrogen was tethered to the anions in the melt. The channel's gap, which the barrier for electrons subtracts, is unchecked, as are the density, the permittivity and the bonds.", "properties": {}}, "caveats": ["The barriers rest on the dipoles of the film's faces, which the potential and the assumed amount of hydrogen set, and the standard errors leave that out. The potential feels no long-range field, and nothing keeps a film unpolarised. So a stack's barriers are for the film's middle, between faces whose own can differ by 2 eV. An insulator that is grown on a sheet may meet it quite differently, and its screening of the sheet's gap isn't included.", "A stack has a gap if r²SCAN gives it over 0.3 eV at its one k-point. The others are averaged in, and the mean is unsound if they are the majority.", "By our own rule, a cell is partly crystallised if its cations' strongest Bragg peak is over half a perfect crystal's. Glassy ones have 0.15 to 0.4 of it, and some lie between.", "The hybrid's gaps of these glasses can miss those of real films by about 2 eV either way. Silica's is 9.9 eV against a measured 8.9 (Afanas'ev and Stesmans, 2000).", "The quick quench leaves defects in some films, such as molecules of water, or silicon with under four anions."], "percent_of_stacks_with_a_gap": 100.0, "channel_gap_ev": 1.799, "values": {"electron_barrier_ev": 1.454, "hole_barrier_ev": 1.669, "insulator_gap_ev": 4.922, "density_g_cm3": 4.238, "optical_permittivity": 4.093}, "standard_errors_of_sampling": {"electron_barrier_ev": 0.13, "hole_barrier_ev": 0.122, "insulator_gap_ev": 0.059, "density_g_cm3": 0.024, "optical_permittivity": 0.031}, "standard_deviation_between_stacks_ev": 0.419, "with_the_glass_edges_from": {"r2scan": {"electron_barrier_ev": 0.971, "hole_barrier_ev": 0.736}, "hse06": {"electron_barrier_ev": 1.278, "hole_barrier_ev": 1.327}, "dielectric_dependent_pbe0_at_rest": {"electron_barrier_ev": 1.633, "hole_barrier_ev": 1.672}}, "partly_crystallised_but_counted_with_the_rest": {"stacks": "0 of 16", "cells_of_the_glass": "0 of 6"}, "estimate_for_four_sheets": {"how": "No such stack was calculated. Four free sheets' edges are placed by the potentials at their outermost sheet's atoms, in the monolayer's line-up. They are from a 6×6 k-mesh, which can widen the gap by about 0.1 eV.", "electron_barrier_ev": 1.493, "hole_barrier_ev": 1.89, "channel_gap_ev": 1.539}, "definitions": "The barrier for holes is the channel's valence edge less the insulator's, and that for electrons is the insulator's conduction edge less the channel's. By our own rule, the glass's valence edge passes over one filled level for every 20 anions, which in oxides usually puts it 0.2 to 0.7 eV under the highest, and with nitrogen can put it further. Its conduction edge passes over up to as many empty levels that are spread over fewer than ten atoms.", "run_times": ["r²SCAN and HSE06 on the channel in our DFT code, 2 runs (3 to 12 atoms): 10 to 58 s each on 16 vCPUs (AMD EPYC).", "melt, quench and vibrations of the glass with PET-MAD, 6 runs (114 atoms): 2,313 to 2,635 s each on 4 vCPUs (AMD EPYC).", "r²SCAN relaxation of the glass in our DFT code, 6 runs (114 atoms): 119 to 658 s each on 16 vCPUs (AMD EPYC).", "levels of the glass in our DFT code, once with HSE06 and twice with dielectric-dependent PBE0, 6 runs (114 atoms): 182 to 425 s each on 16 vCPUs (AMD EPYC, Intel Xeon).", "melt and quench of the film with PET-MAD, 16 runs (146 atoms): 2,467 to 2,744 s each on 4 vCPUs (AMD EPYC).", "relaxation of the sheet on the film with PET-MAD and D3, 16 runs (182 atoms): 464 to 958 s each on 4 vCPUs (AMD EPYC).", "r²SCAN+rVV10 relaxation of the stack in our DFT code, 16 runs (182 atoms): 94 to 191 s each on 16 vCPUs (AMD EPYC, Intel Xeon)."]}